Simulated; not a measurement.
{"formula": "Hf4TaC5", "space_group": "I4/m", "property": "relaxed structure and formation energy", "method": {"name": "r²SCAN", "program": "dft", "known_error": "On alloys and other crystals with few anions or none in our tests, it missed measured formation enthalpies by 0.05 eV per atom and volumes by 1.5% on average. Its competing phases and elements may have used one too. Put on one zero, their energies agreed within 0.13 meV per atom in nine of ten, but about one magnetic run in fifty ended in another state."}, "notes": ["A learned potential took the relaxation's first steps, and DFT finished it. No distortion of lower symmetry was looked for, except any that an order of spins or orbitals brings, so the crystal may be unstable against one.", "The values with spin–orbit coupling rest on a further run, with no atom moved. All the others leave it out.", "The hull is built from a list of measured and predicted phases of these elements, in the same method. Most of those were relaxed by a learned potential and then loosely by DFT, which in a few left the potential's cell as it was.", "In our tests the cohesive energies of 22 transition metals missed by 0.4 eV per atom on average, and a compound carries its elements' errors in proportion.", "The states at the Fermi level are averaged over about 0.1 eV.", "A label such as C1 counts that element's sites, in the structure's order.", "The formation energy is relative to hcp Hf, bcc Ta and graphite.", "Our list of phases has no other structure of this formula, so none was compared."], "values": {"formation_energy_eV_per_atom": -1.036, "energy_above_hull_meV_per_atom": 2, "cohesive_energy_eV_per_atom": 8.18, "band_gap_eV": 0.0, "states_at_fermi_level_per_eV_per_atom": 0.17, "unenhanced_sommerfeld_coefficient_mJ_per_K2_per_mol_of_atoms": 0.39, "density_g_per_cm3": 13.04, "volume_Å3_per_atom": 12.16, "magnetic_order": "none", "formation_energy_with_spin_orbit_eV_per_atom": -1.034, "band_gap_with_spin_orbit_eV": 0.0, "states_at_fermi_level_with_spin_orbit_per_eV_per_atom": 0.17, "dimensions_of_bonding": 3, "is_polar": false, "nearest_neighbours_Å": {"Ta–C": 2.26, "Hf–C": 2.3}, "neighbours": {"Hf": "6 C (5 at 2.30 and 1 at 2.34 Å), 9 Hf (7 at 3.25 and 2 at 3.26 Å) and 3 Ta (2 at 3.25 and 1 at 3.26 Å) [HfC₆ octahedron]", "Ta": "6 C (4 at 2.26 and 2 at 2.30 Å) and 12 Hf (8 at 3.25 and 4 at 3.26 Å) [TaC₆ octahedron]", "C1": "4 Hf at 2.30 Å and 2 Ta at 2.30 Å", "C2": "1 Ta at 2.26 Å and 5 Hf (4 at 2.30 and 1 at 2.34 Å)"}, "lowest_mixture_of_other_formulas": [{"formula": "Hf5TaC6", "space_group": "C2/m", "share_of_atoms": 0.6, "formation_energy_eV_per_atom": -1.049, "structure_is_from": "Alexandria"}, {"formula": "Hf3TaC4", "space_group": "Cmmm", "share_of_atoms": 0.4, "formation_energy_eV_per_atom": -1.021, "structure_is_from": "Alexandria"}], "energy_above_that_mixture_meV_per_atom": 2}, "structure": {"cell": {"a": 7.27, "c": 4.601}, "sites": [["Hf", "8h", 0.2002, 0.4006, 0], ["Ta", "2a", 0, 0, 0], ["C", "2b", 0, 0, 0.5], ["C", "8h", 0.0984, 0.7053, 0]], "relaxed_in": "r²SCAN", "before_relaxation": {"source": "a calculated one from the Alexandria database", "space_group": "I4/m", "cell": {"a": 7.287, "c": 4.617}, "sites": [["Hf", "8h", 0.2002, 0.4008, 0], ["Ta", "2a", 0, 0, 0], ["C", "2b", 0, 0, 0.5], ["C", "8h", 0.0986, 0.705, 0]]}}, "notes_on_the_results": {"notes": ["The relaxed crystal is itself among the listed phases, one from Alexandria.", "No lower state came from starting with parallel spins."]}, "run_times": {"relaxation_and_ground_state": ["The learned potential PET-MAD, first guess at the structure, which DFT may not use (10 atoms): 13 s on 4 vCPUs (AMD EPYC).", "r²SCAN single point, 5 runs (10 atoms): from 11 s (96 k-points, spin-polarised) to 31 s (768 k-points) on 4 vCPUs (AMD EPYC), summing to 98 s.", "r²SCAN relaxation, 2 runs (10 atoms, 4 steps): 9 s (320 k-points) and 23 s (768 k-points) on 16 vCPUs (AMD EPYC).", "r²SCAN single point with band energies (10 atoms, 360 k-points, bands at 282 k-points): 11 s on 16 vCPUs (AMD EPYC).", "r²SCAN single point with density of states (10 atoms, 192 k-points, 1,536-point k-mesh for the density of states): 10 s on 16 vCPUs (AMD EPYC).", "r²SCAN+SOC single point with density of states (10 atoms, 192 k-points, 1,536-point k-mesh for the density of states): 32 s on 16 vCPUs (AMD EPYC).", "Together these used 30 vCPU-minutes."]}}